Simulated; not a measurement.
{"formula": "AgPtInO4", "space_group": "Imma", "property": "effective masses", "method": {"name": "r²SCAN without spin–orbit coupling or phonons, as the bare bands' conductivity masses, averaged over each edge's carriers at 300 K", "program": "The DFT code and BoltzTraP2 26.3.1"}, "notes": ["A carrier's mass is the harmonic mean over directions.", "The distance to the next band is the least at one k-point, among the states within 0.1 eV of the edge.", "Spin–orbit coupling on its heavy atoms can change the masses markedly.", "Coordinates of k are in the reciprocal axes of the conventional cell.", "The remaining notes are on the crystal's structure and ground state.", "r²SCAN puts Cu's and Ag's filled d levels too high, so such a compound's gap is typically 0.8 to 1.5 eV too narrow, and can close."], "caution": "Some of these results are doubtful; see the notes after them.", "values": {"electron_mass_mₑ": 0.48, "electron_masses_by_direction_mₑ": {"along b": 0.38, "along c": 0.46, "along a": 0.67}, "electron_density_of_states_mass_mₑ": 0.48, "effective_density_of_conduction_states_at_300_K_per_cm3": 8.3e+18, "conduction_bottom_at": "zone-boundary point k = (0, 0, 1)", "distance_to_the_next_conduction_band_eV": 1.03, "hole_mass_mₑ": 1.6, "hole_masses_by_direction_mₑ": {"along a": 0.8, "along c": 1.6, "along b": 36}, "hole_density_of_states_mass_mₑ": 4.3, "effective_density_of_valence_states_at_300_K_per_cm3": 2.2e+20, "valence_top_at": "near k = (0, 0, 0.43)", "distance_to_the_next_valence_band_eV": 0.36}, "structure": {"cell": {"a": 6.289, "b": 6.556, "c": 9.162}, "sites": [["Ag", "4e", 0, 0.25, 0.6328], ["Pt", "4c", 0.25, 0.25, 0.25], ["In", "4a", 0, 0, 0], ["O", "8h", 0, 0.0522, 0.24], ["O", "8i", 0.2231, 0.25, 0.0285]], "relaxed_in": "r²SCAN", "starting_structure": "a calculated one from the Alexandria database"}, "ground_state": {"method": "r²SCAN", "program": "dft", "energy_above_hull_meV_per_atom": 103, "magnetic_order": "none"}, "notes_on_the_results": {"notes": ["The gap of these bands, 0.87 eV, is well under HSE06's with spin–orbit coupling, 2.07, so their edges may be other states than the real ones, or have other shapes."], "on_the_method": {"known_error": "These bands' gap is far from HSE06's, which our tests don't cover, and a light band's mass can then be off by a factor of two or more."}}, "run_times": {"this_property": ["r²SCAN single point with band energies, 2 runs (14 atoms, 5×5×5 k-mesh): 16 s (bands at 58 k-points) and 17 s (bands at 41 k-points) on 4 vCPUs (AMD EPYC).", "r²SCAN single point with band energies, 4 runs (14 atoms, 5×5×5 k-mesh): from 12 s (bands at 261 k-points) to 16 s (bands at 320 k-points) on 16 vCPUs (AMD EPYC), summing to 55 s.", "BoltzTraP2, band interpolation and Boltzmann transport (14 atoms, 5 bands, 571 irreducible k-points): 24 s on 4 vCPUs (AMD EPYC).", "Together these used 18 vCPU-minutes."]}}